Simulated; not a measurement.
{"formula": "Hf3O3N2", "space_group": "Cm", "property": "point defect", "of": {"defect": "C on N's site", "site": ["N", "2a", 0.6225, 0, 0.6931]}, "method": {"name": "HSE06 supercell at one k-point, with the atoms held where r²SCAN left them after a search in PBEsol, and corrected for its size", "program": "VASP 6.6.1, with our DFT code for the band gap and the permittivities, and pydefect 0.10.1 for the correction", "known_error": "Only two deep acceptors' levels were checked, which were 0.06 and 0.13 eV deeper than measured."}, "notes": ["The remaining notes are on the crystal's structure and ground state.", "The gap in r²SCAN is typically 20 to 30% too narrow, by our tests."], "caution": "Some of these results are doubtful; see the notes after them.", "values": {"host_band_gap_eV": 4.43, "stable_charges": [3, -1], "further_charges_may_be_stable": true, "transition_levels": [{"charges": "+3/-1", "above_valence_band_eV": 1.58, "below_conduction_band_eV": 2.85}]}, "structure": {"cell": {"a": 10.465, "b": 4.037, "c": 10.541, "beta": 90.37}, "sites": [["Hf", "2a", 0, 0, 0], ["Hf", "2a", 0.0023, 0, 0.378], ["Hf", "2a", 0.0527, 0, 0.6809], ["Hf", "2a", 0.6686, 0, 0.1891], ["Hf", "2a", 0.7135, 0, 0.5004], ["Hf", "2a", 0.7164, 0, 0.8716], ["O", "2a", 0.1076, 0, 0.1846], ["O", "2a", 0.1689, 0, 0.866], ["O", "2a", 0.8147, 0, 0.3211], ["O", "2a", 0.8191, 0, 0.0563], ["O", "2a", 0.9043, 0, 0.5531], ["O", "2a", 0.9083, 0, 0.8248], ["N", "2a", 0.1591, 0, 0.5114], ["N", "2a", 0.5565, 0, 0.3553], ["N", "2a", 0.5621, 0, 0.0102], ["N", "2a", 0.6225, 0, 0.6931]], "relaxed_in": "r²SCAN", "starting_structure": "a calculated one from the Alexandria database"}, "ground_state": {"method": "r²SCAN", "program": "our DFT code", "energy_above_hull_meV_per_atom": 20, "magnetic_order": "none"}, "notes_on_the_results": {"notes": ["Charges from +3 to −1 were calculated, in a supercell of 80 atoms whose images lie 10.5 Å apart. There, at one mean-value k-point, away from Γ, VASP relaxed 15 defect structures with PBEsol, and then, with r²SCAN, the best at each charge that the defect held. A relaxation stops, often at its first step in the second functional, once it is predicted to gain under 4 meV more in the first or 8 meV in the second, and that gain is counted. One that runs out of steps may have up to 50 meV left. The size correction (after Kumagai and Oba) uses a static permittivity of 12 to 22 by axis. Of three sites it is on the one that is lowest at a charge of −1, by 0.04 and 0.28 eV in PBEsol. Its other charges were started only there, and on another site its levels may differ. Of the four sites that N has, only three were calculated.", "VASP then ran HSE06 on six of the defect's structures and on the perfect cell, with the atoms held. Those are the states that were stable in r²SCAN or might become so, and the hybrid hasn't tested any other charge. The valence-band top is the perfect cell's highest level, moved by r²SCAN's step from its k-point to the true top, and the gap of 4.4 eV is HSE06's by our DFT code. These values leave out spin–orbit coupling, which narrows the ground state's gap by 0.03 eV.", "As the Fermi level rises through the gap, the defect's charge goes from +3 to −1. (+3/−1) lies 1.58 eV above the valence-band top and 2.85 eV below the conduction-band bottom. It takes more than one electron at once (negative U), and there the charge +2 lies 0.09 eV higher, +1 lies 0.69 eV higher and 0 lies 0.24 eV higher.", "Counting from the valence-band top, the study from r²SCAN's energies, in the same gap, has (+3/−1) at 1.46 eV.", "At a charge of −1, it has 4 Hf at 2.11 to 2.22 Å, where N had 4 Hf at 2.12 to 2.25 Å. At a charge of +3, it has 1 N at 1.34 Å and 2 Hf at 2.21 to 2.30 Å, where N had 4 Hf at 2.12 to 2.25 Å (of which 2 Hf are now 2.45 to 2.80 Å away), and lies 0.6 Å off the site, and one N atom has moved 0.9 Å towards the defect's site.", "At a charge of +3, HSE06 leaves a force of 0.8 eV/Å, net of any in the perfect cell, on an atom, so that state might gain up to some tenths of an eV by relaxing.", "No charge more positive than +3 was calculated, though it may reach one, so a level may be missing. Only the nearest neighbours are listed, so longer bonds may be left out.", "HSE06 often makes so wide a gap too narrow, by a few tenths of an eV or, in the widest, by over 2 eV, so levels may lie further from one edge or both than is given, and one just inside the true gap may be missed.", "The remaining notes are on the crystal's structure and ground state.", "The crystal lies 20 meV per atom above another structure of this formula, one from our own calculations in space group Cmc2_1."]}, "run_times": {"this_property": ["Our DFT code, r²SCAN single point (16 atoms, 48 k-points): 20 s on 4 vCPUs (AMD EPYC).", "Our DFT code, HSE06 single point with band energies (16 atoms, 24 k-points, bands at 3 k-points): 87 s on 16 vCPUs (AMD EPYC).", "Our DFT code, r²SCAN single point with band energies (16 atoms, 98 k-points, bands at 4 k-points): 25 s on 4 vCPUs (AMD EPYC).", "Our DFT code, r²SCAN DFPT Γ-point phonons, permittivity and Born charges with their ground state (16 atoms, 48 k-points, further k-points of its own for the field's response): 89 s on 16 vCPUs (AMD EPYC).", "pydefect, finite-size charge corrections, 26 runs: 2 to 5 s each on 4 vCPUs, summing to 64 s.", "Its runs, timed or not, include those on the perfect crystal, and the semilocal search for the defect's structures."]}}